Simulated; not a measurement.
{"formula": "CsTlPaCl6", "space_group": "P-31c", "property": "magnetic ground state among collinear orders", "method": {"name": "r²SCAN+rVV10", "program": "dft", "known_error": "On compounds of Ce, Yb and the actinides in our tests, it told rightly whether a magnet has a net moment or is an antiferromagnet in 29 of 41, and gave moments to 30 of 43 that have no magnetic order. Its competing phases and elements may have used any of our builds. Put on one zero, their energies agreed within 0.13 meV per atom in nine of ten, but about one magnetic run in fifty ended in another state."}, "notes": ["The moments are spins alone, and a site's is that within a sphere whose radius is about 0.4 of its atom's shortest bond.", "The values with spin–orbit coupling rest on a further run, with no atom moved and the spins started along c. All the others leave it out.", "Few compounds of Pa have been made, so a missing competing phase is likelier than usual.", "A partly filled 5f shell has several states in r²SCAN, and a calculation can end in one that is up to 0.1 eV per atom above the lowest, with another gap and another ranking of the magnetic orders.", "The moments on protactinium are the spins alone, without the orbital moment, which opposes the spin and is usually as large or larger. The real moments on protactinium, and their order, may be quite different, or they may vanish.", "r²SCAN puts the filled 5f levels of protactinium too high and the empty ones too low, so the real gap may be much wider than r²SCAN's, as it was by 1.5 to 2 eV in our tests of three dioxides.", "With spin–orbit coupling a gap in r²SCAN+rVV10 is usually too narrow, so it needn't be nearer the real one than the gap without."], "caution": "Some of these results are doubtful; see the notes after them.", "structure": {"cell": {"a": 8.278, "c": 10.547}, "sites": [["Cs", "2c", "1/3", "2/3", 0.25], ["Tl", "2b", 0, 0, 0], ["Pa", "2d", "2/3", "1/3", 0.25], ["Cl", "12i", 0.0774, 0.3935, 0.6091]], "relaxed_in": "r²SCAN+rVV10", "starting_structure": "a calculated one from the Alexandria database"}, "values": {"magnetic_order": "ferromagnetic", "kind_of_order_is_decided_in_this_method": false, "net_moment_μB_per_formula_unit": 1.0, "magnetisation_T": 0.037, "site_moments_μB": {"Pa": 0.92}, "with_spin_orbit": {"sizes_of_spin_moments_μB": {"Pa": 0.85}, "net_spin_moment_μB_per_formula_unit": 0.93}, "without_it_on_the_same_k_points": {"sizes_of_spin_moments_μB": {"Pa": 0.92}, "net_spin_moment_μB_per_formula_unit": 1.0}}, "ground_state": {"method": "r²SCAN+rVV10", "program": "dft", "energy_above_hull_meV_per_atom": 58}, "notes_on_the_results": {"notes": ["The magnetic order is undecided, since the lowest states are too close to rank with confidence. One of them has opposed spins and no net moment, and the values are for another. The spins lie 7.1 Å or more apart and hardly couple, so they would be paramagnetic at all but the lowest temperatures.", "This is the lowest state found from nine collinear starts. The gap depends on the order: in r²SCAN+rVV10 and on the same k-points, another state, with opposed spins and no net moment, has a gap that is 0.05 eV wider."]}}